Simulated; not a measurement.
{"formula": "YBiSe3", "space_group": "P2_1/m", "property": "point defect", "of": {"defect": "interstitial H"}, "method": {"name": "DD-RSH-CAM supercell at one k-point, with the atoms held where r²SCAN+rVV10 left them after a search in PBEsol, and corrected for its size", "program": "VASP 6.6.1, with our DFT code for the band gap and the permittivities, and pydefect 0.10.1 for the correction", "known_error": "Hydrogen's levels were 0.13 eV from measured ones on average in eight semiconductors."}, "notes": ["Charges from +1 to −1 were calculated, in a supercell of 50 atoms whose images lie 10.9 Å apart. There, at one mean-value k-point, away from Γ, VASP relaxed eleven defect structures with PBEsol, and then, with r²SCAN+rVV10, the best at each charge that the defect held. A relaxation stops, often at its first step in the second functional, once it is predicted to gain under 4 meV more in the first or 8 meV in the second, and that gain is counted. One that runs out of steps may have up to 50 meV left. The size correction (after Kumagai and Oba) uses a static permittivity of 12 to 38 by axis.", "Only its likeliest places were calculated, so a lower one may have been missed. Only the nearest neighbours are listed, so longer bonds may be left out.", "The remaining notes are on the crystal's structure and ground state.", "Without spin–orbit coupling, the gap in r²SCAN+rVV10 of a compound of Pb, Bi or Po can be far wider than the real one, as it is in PbTe and Bi₂Te₃.", "With spin–orbit coupling a gap in r²SCAN+rVV10 is usually too narrow, so it needn't be nearer the real one than the gap without."], "values": {"host_band_gap_eV": 2.05, "stable_charges": [1, -1], "transition_levels": [{"charges": "+1/-1", "above_valence_band_eV": 1.54, "below_conduction_band_eV": 0.51}]}, "structure": {"cell": {"a": 7.117, "b": 4.118, "c": 10.389, "beta": 100.81}, "sites": [["Y", "2e", 0.235, 0.25, 0.4784], ["Bi", "2e", 0.3505, 0.25, 0.8555], ["Se", "2e", 0.5559, 0.25, 0.3531], ["Se", "2e", 0.748, 0.25, -0.0154], ["Se", "2e", 0.9761, 0.25, 0.6638]], "relaxed_in": "r²SCAN+rVV10", "starting_structure": "a calculated one from the Alexandria database"}, "ground_state": {"method": "r²SCAN+rVV10", "program": "our DFT code", "energy_above_hull_meV_per_atom": 36, "magnetic_order": "none"}, "notes_on_the_results": {"notes": ["VASP then ran DD-RSH-CAM on three of the defect's structures and on the perfect cell, with the atoms held. Those are the states that were stable in r²SCAN or might become so, and the hybrid hasn't tested any other charge. The valence-band top is the perfect cell's highest level, moved by r²SCAN's step from its k-point to the true top, and the gap of 2.1 eV is DD-RSH-CAM's by our DFT code. These values leave out spin–orbit coupling, which narrows the ground state's gap by 0.78 eV. DD-RSH-CAM's share of exact exchange falls from 100% at short range to 12% at long range, which is the inverse of the crystal's electronic permittivity, and is half way between at 0.4 Å.", "As the Fermi level rises through the gap, the defect's charge goes from +1 to −1. (+1/−1) lies 1.54 eV above the valence-band top and 0.51 eV below the conduction-band bottom. It takes more than one electron at once (negative U), and there the charge 0 lies 0.50 eV higher by a hydrogen-like estimate.", "Counting from the valence-band top, the study from r²SCAN+rVV10's energies, in HSE06's gap of 1.9 eV, has (+1/−1) at 1.25 eV. That puts (+1/−1) 0.67 eV below HSE06's conduction-band bottom.", "At a charge of +1, it has 1 Se at 1.52 Å. At a charge of −1, it has 3 Y at 2.17 to 2.20 Å and 1 Se at 2.56 Å."]}, "run_times": {"this_property": ["Our DFT code, r²SCAN DFPT permittivity and Born charges with their ground state (10 atoms, 48 k-points, further k-points of its own for the field's response): 46 s on 16 vCPUs (AMD EPYC).", "Our DFT code, RPA@r²SCAN dielectric matrix at one q-point with its ground state (10 atoms, 2 k-points, 1,248 empty bands, 150 eV screening cutoff): 42 s on 16 vCPUs (Intel Xeon).", "Our DFT code, DD-RSH-CAM single point (10 atoms, 36 k-points): 1.7 min on 16 vCPUs (Intel Xeon).", "Our DFT code, DD-RSH-CAM's screened stand-in single point with band energies (10 atoms, 36 k-points, bands at 5 k-points): 1.9 min on 16 vCPUs (AMD EPYC).", "Our DFT code, r²SCAN single point, 2 runs (10 atoms): 10 s (36 k-points) and 18 s (144 k-points) on 4 vCPUs (AMD EPYC).", "Our DFT code, r²SCAN single point with band energies (10 atoms, 36 k-points, bands at 89 k-points): 8 s on 16 vCPUs (AMD EPYC).", "Our DFT code, r²SCAN single point with band energies, 2 runs (10 atoms, 36 k-points): 14 s (bands at 19 k-points) and 16 s (bands at 41 k-points) on 4 vCPUs (AMD EPYC).", "Our DFT code, HSE06 single point with band energies (10 atoms, 36 k-points, bands at 5 k-points): 2.4 min on 16 vCPUs (AMD EPYC).", "Our DFT code, r²SCAN single point with band energies (10 atoms, 72 k-points, bands at 4 k-points): 16 s on 4 vCPUs (AMD EPYC).", "Our DFT code, r²SCAN DFPT Γ-point phonons, permittivity and Born charges with their ground state (10 atoms, 48 k-points, further k-points of its own for the field's response): 1.7 min on 16 vCPUs (AMD EPYC).", "pydefect, finite-size charge corrections, 13 runs: 2 to 4 s each on 4 vCPUs, summing to 38 s.", "Its runs, timed or not, include those on the perfect crystal, and the semilocal search for the defect's structures."]}}